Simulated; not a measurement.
{"formula": "ZnFeAlO4", "space_group": "Imma", "property": "surface energy and band edges", "of": {"face": "(0 0 1)", "termination": "half a plane of Al2O4, with Zn at 1.03 Å beneath it as cut"}, "method": {"name": "r²SCAN+U (U = 2.5 eV on Fe) on a slab, with HSE06 for the band edges that are marked so", "program": "dft", "known_error": "Magnets with a gap are untested, and on ten faces of other crystals ionisation energies were on average 0.8 eV too low in r²SCAN and 0.4 eV off in HSE06, and up to 1.7 and 1.1 too low. No slab in those tests had a U."}, "notes": ["The slab was started in the crystal's magnetic order, and no other was tried at the face.", "The band edges are the crystal's own, and leave out the face's states in the gap.", "The moments are sizes, for each element's outermost atoms, however deep those lie. Each is within a sphere whose radius is about 0.4 of its atom's shortest bond, so a change in that bond at the face changes the value by that alone.", "The cut leaves half of one plane on each side, and a face that ends in a whole plane can have very different values.", "The cut breaks 17.6 Al–O (1.91 to 1.93 Å), 5.9 Fe–O (2.03 Å) and 5.9 Zn–O (1.98 Å) bonds per nm², for the two new faces together.", "With a U, the d or f electrons at a face may have several states, and no other was sought.", "The slab is bare and stoichiometric. A learned potential (PET-OMat) chose its cut and starting positions, from which r²SCAN+U relaxed it, with its middle held. A reconstruction may have been missed.", "The remaining notes are on the crystal's structure and ground state.", "In our tests on oxides, the gap in r²SCAN with a U missed measured ones by 0.5 eV on average, and was about as often too wide as too narrow.", "r²SCAN+U can choose the wrong magnetic order, or give one to a crystal that really has none."], "caution": "Some of these results are doubtful; see the notes after them.", "structure": {"cell": {"a": 5.88, "b": 5.791, "c": 8.305}, "sites": [["Zn", "4e", 0, 0.25, 0.6242], ["Fe", "4c", 0.25, 0.25, 0.25], ["Al", "4a", 0, 0, 0], ["O", "8h", 0, 0.0149, 0.2297], ["O", "8i", 0.2182, 0.25, 0.0064]], "relaxed_in": "r²SCAN+U (U = 2.5 eV on Fe)", "starting_structure": "a guess, made by putting other elements into another crystal's structure, and relaxing or resizing it with learned potentials", "slab": {"atoms": 84, "thickness_A": 24.9, "surface_cell": {"a": 5.79, "b": 5.88, "gamma": 90.0}}}, "values": {"surface_energy_J_per_m2": 2.25, "ionisation_energy_eV": 8.29, "electron_affinity_eV": 6.28, "ionisation_energy_hse06_eV": 9.13, "electron_affinity_hse06_eV": 6.12, "gap_at_face_eV": 1.25, "filled_surface_states_above_valence_top_eV": 0.76, "tensile_surface_stress_averaged_over_directions_N_per_m": 1.9, "outer_atoms_move_out_from_slab_middle_A": {"O": {"least": -0.3, "greatest": 0.15}, "Al": -0.71}, "moment_within_spheres_of_topmost_atoms_μB": {"Fe": 3.9}, "their_moment_within_spheres_in_the_crystal_μB": {"Fe": 4.0}}, "ground_state": {"method": "r²SCAN+U", "program": "dft", "energy_above_hull_meV_per_atom": 13, "magnetic_order": "antiferromagnetic"}, "notes_on_the_results": {"notes": ["Relaxing forms new Zn–O bonds of 1.92 Å in place of severed ones.", "It moves O atoms by up to 1.8 Å, so the values are of a face that has rearranged, and may no longer end as it was cut.", "Another cut of this face, which the learned potential puts about as low or lower, wasn't calculated to the end or failed a check."]}, "run_times": {"this_property": ["The learned potential PET-OMat, first guess at the structure, which DFT may not use (28 atoms): 9 s on 4 vCPUs (Intel Xeon).", "The learned potential PET-OMat, screening and relaxations of candidate slabs, 4 runs: from 67 s (at most 96 atoms, 1 face) to 11 min (at most 200 atoms, 6 faces) on 16 vCPUs, summing to 17 min.", "r²SCAN+U relaxation in a fixed cell, 6 runs (spin-polarised, cell with vacuum): from 76 s (56 atoms, 9 k-points, 6 steps) to 15 min (140 atoms, 12 k-points, 11 steps) on 16 vCPUs, summing to 29 min.", "r²SCAN+U single point, 18 runs (spin-polarised): from 29 s (28 atoms, 120 k-points) to 12 min (84 atoms, 100 k-points, cell with vacuum) on 16 vCPUs, summing to 80 min.", "r²SCAN+U single point, 3 runs (28 atoms, spin-polarised): from 32 s (54 k-points) to 41 s (48 k-points) on 4 vCPUs (Intel Xeon), summing to 1.9 min.", "r²SCAN+U single point with band energies, 3 runs (spin-polarised, cell with vacuum): from 7.3 min (84 atoms, 16 k-points, bands at 38 k-points) to 15 min (140 atoms, 15 k-points, bands at 18 k-points) on 16 vCPUs (Intel Xeon), summing to 34 min.", "r²SCAN+U single point with band energies (28 atoms, 24 k-points, bands at 1 k-point, spin-polarised): 22 s on 4 vCPUs (Intel Xeon).", "HSE06 single point, 4 runs (spin-polarised): from 39 s (28 atoms, 24 k-points) to 12 min (84 atoms, 6 k-points, cell with vacuum) on 16 vCPUs, summing to 16 min.", "Together these used 47 vCPU-hours.", "These runs were for 6 cuts of its faces together."]}}